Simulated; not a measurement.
{"step": "AlClI* → AlCl* + I*", "face": "γ-TiAl(110)", "about": "Part of a network of reactions for the thermal atomic layer deposition of TiAl on itself. The slab was cut from the crystal at rev-vdW-DF2's lattice (a = 2.808, c = 4.064 Å), and is 8.4 Å thick, with its lowest 57% of atoms held and Al outermost. Its indices are those of the usual four-atom cell, whose a is √2 times that one. In rev-vdW-DF2 it had the lowest surface energy, by only 1 to 3%, of 8 endings of 5 low-index faces that aren't polar, each in its smallest cell, at chemical potentials midway between those of the film's equilibria with its two neighbouring solids. In rev-vdW-DF2's tests of this slab with Cl, CO and an adatom, a finer k-mesh than the energies' moved an energy of adsorption by up to 0.02 eV (1.3%), a wider cell (where the site was the same) by 0.02 eV (1.4%), and more held layers by 0.09 eV (6.0%), where the percentages are of those energies' mean size. The film is taken to be this form of the crystal, though it may grow in another, or be amorphous. The clean slab has no moment in rev-vdW-DF2, but r²SCAN+rVV10 has a magnetic state that is 5 meV an atom lower, which isn't used.", "method": "Plane-wave PAW DFT in our DFT code. rev-vdW-DF2 made the structures and vibrations, from starts that learned potentials proposed, and r²SCAN+rVV10, optB88-vdW and RPBE are single points on those structures. optB88-vdW is close kin to rev-vdW-DF2, so their agreement shows little, and RPBE has no dispersion, so it binds large fragments too weakly. A star marks what is adsorbed. Each fragment is alone in its cell on a clean face, where a film that grows is crowded and rough. Energies are electronic, with no zero-point energy unless they say so. The slab is Al48Ti36, with its lowest 48 atoms held, in a cell of 1.37 nm² by 25 Å, with a dipole correction. Its k-mesh is 2×2 shifted for structures and 3×3 for energies, which are extrapolated from a Gaussian smearing of 0.2 eV. Each energy had a search for lower electronic states. rev-vdW-DF2's also tested for a magnet, and the other methods have spin only where it found one. Wavenumbers are with the slab held still, so by the reduced mass the stretch of a bond to one of its atoms is too low, by up to about half where that atom is much the lighter. Reactants and products are each at their lowest found, and apart, from runs that aren't among those timed here. Atoms count as bonded within 1.22 times the sum of their covalent radii plus 0.1 Å, and hollows of different stacking aren't told apart.", "search": "The learned potential PET-MAD began 18 scans and 40 guesses with the bonds half made, and refined the lowest, which it also tried at 24 other places. Another learned potential climbed from 32 copies of the lowest tops. DFT tried 3 of the lowest paths, and a lower one may exist. Moves between sites and conformers are taken to be faster than the step. One calculator jumped between all these structures, which is the likely cause of any warning on its trajectory's energy.", "known_errors": ["Against 15 barriers of small molecules on Ru, Rh, Ir and NiAl, derived from measurements (three are those of functionals that match molecular beams, one of them RPBE), the mean absolute error was 0.41 eV (46% of the mean size) in rev-vdW-DF2, 0.50 (55%) in r²SCAN+rVV10, 0.35 (39%) in optB88-vdW and 0.16 (18%) in RPBE. On average rev-vdW-DF2 put the 7 from the gas 0.56 eV (77%) too low, the 5 splittings on the surface 0.29 eV (31%) too low and the 3 recombinations 0.28 eV (22%) too high. In rev-vdW-DF2, 29 differences between them of over 0.2 eV (0.87 on average) were 58% off, and 86% had the right sign. So rev-vdW-DF2 missed our pass mark (0.2 eV and 25%, with differences under 50% off and 85% right in sign). RPBE met it. Trends between faces are barely tested. No measured case had a halogen, a precursor or a large ligand, or was on Mo or a silicide.", "In all 26 whole reactions that were checked against tabulated enthalpies (of metal halides, carbonyls and RuO₄), all four methods put the way from the gaseous precursor to the film too far uphill, by a mean 1.6 to 1.9 eV a molecule (47% to 57% of the mean size). Their spread doesn't show this error, and how it's shared among the steps is unknown.", "A random 162 steps were searched again on PET-MAD alone, about three times as hard and from another seed. In rev-vdW-DF2 its top was over 0.1 eV lower (about 14% of a typical barrier) in 24, and that much higher in 11. Only 10 of the lower ones were converged saddles that lead to the products, and those were at most 0.5 eV lower.", "As a test of the program alone, VASP made r²SCAN+rVV10 single points on the same structures for 1099 steps of smaller fragments without spin. Its barriers differed from our DFT code's by a mean 0.004 eV (0.6% of their mean size), and by at most 0.03."], "outcome": "The top is a saddle that was converged on DFT's forces, with a negative curvature along its mode. DFT relaxations from its two sides gave the structures before and after it. Those could stop at 0.05 eV/Å, so either may be a shelf and no true minimum.", "top_above_the_reactants_eV": {"rev-vdW-DF2": 0.21, "r²SCAN+rVV10": 0.23, "optB88-vdW": 0.21, "RPBE": 0.22, "range": "0.02 eV, 9% of their mean size (0.02 eV without RPBE)"}, "reaction_energy_eV": {"rev-vdW-DF2": 0.16, "r²SCAN+rVV10": 0.18, "optB88-vdW": 0.15, "RPBE": 0.12, "range": "0.06 eV, 39% of their mean size (0.03 eV without RPBE)", "signs": "agree"}, "rates": {"about": "By transition-state theory, at kT/h over the highest in free energy of the top and the two sides, with no tunnelling, diffusion or count of equivalent paths. Where two fragments meet, a constant is per site, and is to be multiplied by both coverages. The adsorbate's atoms vibrate harmonically on a rigid slab, with imaginary modes and those under 50 cm⁻¹ raised to that, which understates the entropy of what is loosely bound.", "°C": [200, 300, 400], "forward": {"rev-vdW-DF2_zero_point_change_to_the_top_eV": -0.01, "rev-vdW-DF2_prefactor_over_the_top_at_300_°C_per_s": "3.2e+12", "log10_rate_constant_per_s": {"rev-vdW-DF2": [10.4, 10.8, 11.0], "r²SCAN+rVV10": [10.2, 10.6, 10.9], "optB88-vdW": [10.4, 10.8, 11.0], "RPBE": [10.3, 10.7, 11.0], "range": [0.2, 0.2, 0.1], "range_without_RPBE": [0.2, 0.2, 0.1]}}, "backward": {"rev-vdW-DF2_zero_point_change_to_the_top_eV": 0.0, "rev-vdW-DF2_prefactor_over_the_top_at_300_°C_per_s": "1.1e+12", "log10_rate_constant_per_s": {"rev-vdW-DF2": [11.6, 11.7, 11.7], "r²SCAN+rVV10": [11.5, 11.6, 11.7], "optB88-vdW": [11.5, 11.6, 11.7], "RPBE": [11.0, 11.2, 11.3], "range": [0.6, 0.5, 0.4], "range_without_RPBE": [0.1, 0.1, 0.0]}}}, "in_rev-vdW-DF2": {"apart": {"AlClI*": "Al to 4 Al and 1 Ti; Cl to 1 Al; I to 1 Al", "AlCl*": "Al to 4 Al and 1 Ti", "I*": "I to 2 Al"}, "along_the_path": {"before": {"eV_against_the_top_on_the_structures_mesh": -0.2, "parting_Al1–I3_Å": 2.63, "bonded": "Al to 4 Al and 1 Ti; Cl to 1 Al; I to 1 Al"}, "top": {"eV_against_the_top_on_the_structures_mesh": 0.0, "parting_Al1–I3_Å": 3.15, "bonded": "Al to 4 Al and 1 Ti; I to 2 Al"}, "after": {"eV_against_the_top_on_the_structures_mesh": -0.08, "parting_Al1–I3_Å": 3.92, "bonded": "Al to 4 Al and 1 Ti; I to 2 Al"}}, "at_the_top": {"bonds_to_the_slab_Å": {"Al1–Ti(s)": [2.56], "Al1–Al(s)": [2.79, 2.82, 2.89, 2.93], "I3–Al(s)": [2.77, 3.17]}, "own_bonds_Å": {"Al1–Cl2": 2.14, "Al1–I3": 3.15}, "bader_charge_e": -0.86, "bader_charges_e": {"Al1": 0.61, "Cl2": -0.82, "I3": -0.66}, "work_function_eV": {"clean": 4.29, "with_it": 4.75}, "d_band_centre_of_the_bonded_atoms_when_clean_eV": 1.13, "largest_move_of_a_slab_atom_Å": 0.18, "wavenumbers_cm-1": "36i 25 41 76 84 110 173 199 501", "structure_Å": "Al1 0.00 0.00 1.26; Cl2 -0.53 0.75 3.19; I3 1.75 -2.25 2.60; Ti(s) -0.01 0.12 -1.30; Al(s) -2.17 -1.28 -0.01; Al(s) 2.18 -1.26 0.05; Al(s) -2.15 1.52 -0.02; Al(s) 2.10 1.53 -0.01; Al(s) 2.03 -4.09 0.02"}}, "run_times": ["a search for a fragment's poses with the learned potential PET-MAD (87 atoms): 822 s on 16 vCPUs (Intel Xeon).", "a search for a step's saddles with the learned potential PET-MAD (87 atoms): 480 s on 16 vCPUs (AMD EPYC).", "rev-vdW-DF2 search for a saddle and its ends in our DFT code, with the learned potential PET-MAD choosing the steps, 2 runs (87 atoms): 294 to 401 s each on 16 vCPUs (AMD EPYC).", "rev-vdW-DF2 relaxation of a slab in our DFT code (84 atoms): 24 s on 16 vCPUs (AMD EPYC).", "rev-vdW-DF2 single point on a slab in our DFT code, with a search for lower electronic states, 3 runs (84 to 87 atoms): 22 to 1,526 s each on 16 vCPUs (AMD EPYC, Intel Xeon).", "r²SCAN+rVV10 single point on a slab in our DFT code, with a search for lower electronic states, 2 runs (84 to 87 atoms): 85 to 204 s each on 16 vCPUs (AMD EPYC, Intel Xeon).", "optB88-vdW single point on a slab in our DFT code, with a search for lower electronic states, 2 runs (84 to 87 atoms): 35 to 40 s each on 16 vCPUs (AMD EPYC).", "RPBE single point on a slab in our DFT code, with a search for lower electronic states, 2 runs (84 to 87 atoms): 26 to 90 s each on 16 vCPUs (AMD EPYC, Intel Xeon).", "searches for saddles and their ends with a learned potential, and not DFT (87 atoms): 36 s on one shared H100.", "rev-vdW-DF2 force constants of an adsorbate by finite differences in our DFT code (87 atoms): 1,025 s on 16 vCPUs (Intel Xeon)."]}